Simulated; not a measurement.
{"property": "XPS core-level shifts at a defect", "host": "anatase TiO₂", "formula": "TiO2", "space_group": "I4_1/amd", "defect": "F on a site of O next to N on a site of O", "symbol": "F_O–N_O(0)", "charge": 0, "series": ["Core-level shifts of N in anatase TiO₂", "Core-level shifts of F in anatase TiO₂", "Core-level shifts of the host's atoms around a guest on a site of O next to N on a site of O in anatase TiO₂"], "method": "Every value is calculated by DFT, and not measured, in the plane-wave PAW program VASP 6.6.1. The cell has 162 sites, on a lattice from r²SCAN in our DFT code, with one mean-value k-point, a cutoff of 410 eV and the PAW files F, N, O and Ti_sv. The start is the lowest state of this charge in an earlier search of many sites, shapes and spins, in r²SCAN and HSE06. Its relaxation is in the meta-GGA r²SCAN, as a closed shell. That state's bonds, charges and core levels are used to choose at most three atoms, within 5.5 Å of the defect. On that structure, r²SCAN, the screened hybrid HSE06 and the GGA PBEsol give each one's binding energy as the difference of two total energies (ΔSCF), without and with a whole core hole. Its electron leaves the cell, the valence electrons relax, and the atoms and the other core electrons are held. The hole has no spin, and there is no spin–orbit coupling. Such an energy holds a constant of the PAW file, so only its shift is given, from a reference in the same supercell. Our own code aligns each cell with the perfect one by its far atoms' core levels, and takes out the potential of a charged defect's images, as Kumagai and Oba's point charges (Phys. Rev. B 89, 195205) in the crystal's calculated static permittivity. Bader charges are from critic2, with the smooth valence density summed in the whole density's basins, so they can differ from all-electron ones. The warm-ups start from neutral atoms' density, which in a charged cell draws a harmless warning from VASP's mixer (BRMIX).", "definitions": "A positive shift is to a higher binding energy. It's that between two peaks of one sample, with one Fermi level, in the limit of few defects. A defect that moves the Fermi level also moves all the peaks together, which isn't counted. A charged defect's own potential is counted, with no screening by free carriers or by a nearby defect of the other sign. The initial-state part is from the Kohn–Sham core level in the ground state, and the screening part is the rest, which is negative where the electrons screen the hole better than at the reference. The final state is the one that an SCF with a closed shell reached, and there are no satellites, widths or intensities. Few atoms lie beside a dilute defect, so a shift doesn't show that its peak could be seen. A small v is a vacancy.", "lab_check": "This method missed its lab check, whose mark was a mean miss of 25%. On 36 shifts of a host's atom with one or two known bonds changed, r²SCAN's mean miss was 0.63 eV, or 56% of the measured shifts' mean size (59% in HSE06 and 52% in PBEsol). Of the 34 that were measured at 0.3 eV or more, it gave 33 the right sign and 1 almost no shift, but it gave the smaller shift of Si–H in silicon the wrong sign. All are lines of O, C, Si, Ge or As, so no metal's line was checked, and none was measured at a lone defect in a bulk crystal. They are of the same bond at a surface, at an interface or in a film, where its strain, screening and charge differ. Our shift was too large in 13 of the 14 where our defect was charged (mostly O–H), and too small in 15 of the 22 where it was neutral. On 6 shifts between two forms of a guest, mostly in heavily doped or implanted samples, r²SCAN's mean miss was 2.55 eV (89%), with every sign right. Most of that miss is from two shifts in SiO₂ between forms of opposite charge, which it made about 2.5 times too large.", "known_error": "In our tests in r²SCAN, a cell about twice as large moved 35 shifts at 16 charged defects by a mean 0.02 eV (1.5% of their mean size) and at most 0.08, and 12 shifts at 6 neutral ones by a mean 0.04 eV (6%) and at most 0.15, at a deep defect in silicon. A cutoff of 600 eV with harder PAW files for the light elements moved 20 shifts by a mean 0.01 eV (0.7%). Like atoms' core levels in the perfect cells differ by up to 0.04 eV, and mostly by under 0.01, so a shift of under 0.1 eV means little. Searching 61 defects again, with three times the random moves, found a lower state at 7 of their 183 stable charges (4%).", "lines": [{"line": "N 1s", "atom": "N1", "which": "the defect's own N", "neighbours_in_r²SCAN": "3 Ti at 1.89 to 1.92 Å", "Bader_charge_in_r²SCAN_e": -1.33, "against": "the line of N_O(-1) in the same crystal", "shift_eV": {"r²SCAN": 0.12, "HSE06": 0.14, "PBEsol": 0.1}, "agreement_between_methods": "The three methods don't settle the sign, as at least one is within 0.1 eV of zero. They span 0.04 eV, or 33% of their mean size.", "parts_in_r²SCAN_eV": {"initial_state": 0.12, "screening": 0.0}, "alignment_and_images_included_in_r²SCAN_eV": 0.05, "reference_sites_in_r²SCAN": [{"neighbours": "3 Ti at 1.88 to 1.92 Å", "Bader_charge_e": -1.32}]}, {"line": "F 1s", "atom": "F2", "which": "the defect's own F", "neighbours_in_r²SCAN": "3 Ti at 2.03 to 2.23 Å, 1 O at 2.47 Å and 1 N at 2.53 Å", "Bader_charge_in_r²SCAN_e": -0.78, "against": "the line of F_O(+1) in the same crystal", "shift_eV": {"r²SCAN": -0.23, "HSE06": -0.25, "PBEsol": -0.21}, "agreement_between_methods": "The three methods agree on the sign. They span 0.04 eV, or 17% of their mean size.", "parts_in_r²SCAN_eV": {"initial_state": -0.19, "screening": -0.04}, "alignment_and_images_included_in_r²SCAN_eV": -0.05, "reference_sites_in_r²SCAN": [{"neighbours": "3 Ti at 2.06 to 2.20 Å and 2 O at 2.46 Å", "Bader_charge_e": -0.77}]}, {"line": "Ti 2p", "atom": "Ti4", "which": "the Ti whose bonds the defect changes most, or one of several such, which is on or near a site of its own, 1.9 Å from the nearest part of the defect", "neighbours_in_r²SCAN": "4 O at 1.82 to 2.09 Å, 1 N at 1.91 Å and 1 F at 2.08 Å", "Bader_charge_in_r²SCAN_e": 2.25, "against": "the line of Ti in the perfect crystal", "shift_eV": {"r²SCAN": -0.69, "HSE06": -0.83, "PBEsol": -0.61}, "agreement_between_methods": "The three methods agree on the sign. They span 0.22 eV, or 31% of their mean size.", "parts_in_r²SCAN_eV": {"initial_state": -0.61, "screening": -0.08}, "alignment_and_images_included_in_r²SCAN_eV": 0.0, "reference_sites_in_r²SCAN": [{"neighbours": "6 O at 1.93 to 1.99 Å", "Bader_charge_e": 2.33}]}], "structure_in_r²SCAN": {"shape": "One N lies on a 3-fold site of O, with 3 Ti at 1.89 to 1.92 Å. One F lies on a 3-fold site of O, with 3 Ti at 2.03 to 2.23 Å, 1 O at 2.47 Å and 1 N at 2.53 Å. Those two atoms are 2.53 Å apart.", "largest_force_eV_per_Å": 0.03, "triplet_above_the_closed_shell_at_this_structure_and_k_point_eV": 2.45, "nearest_and_most_shifted_atoms": {"columns": "atom, x, y and z (Å from the defect's middle), Bader charge (e), and initial-state shift (eV; F 1s, N 1s, O 1s and Ti 2p) from its own site in the perfect crystal, or for one of the defect's own atoms from its reference", "rows": ["N1 -0.942 -0.002 0.842 -1.33 +0.12", "F2 0.942 0.002 -0.842 -0.78 -0.19", "Ti3 0.871 0.000 1.390 +2.26 -0.40", "Ti4 -1.124 -0.002 -1.056 +2.25 -0.61", "Ti5 -2.800 -0.002 1.307 +2.26 -0.39", "Ti6 2.956 -0.006 -1.133 +2.32 -0.08", "O7 2.788 -0.001 0.798 -1.17 +0.01", "O8 -2.917 0.000 -0.727 -1.15 +0.17", "O9 2.803 1.881 -1.518 -1.17 +0.02", "O10 2.803 -1.884 -1.516 -1.17 +0.01", "O11 -0.979 1.881 -1.526 -1.17 -0.03", "O12 -0.978 -1.882 -1.524 -1.17 -0.04", "O13 0.955 1.905 1.711 -1.16 +0.01", "O14 0.956 -1.908 1.710 -1.16 +0.01", "O15 -2.885 -1.900 1.707 -1.16 -0.02", "O16 -2.890 1.895 1.706 -1.16 -0.02", "O17 -0.986 0.000 -3.146 -1.16 -0.14", "O18 0.885 -0.001 3.286 -1.15 +0.16", "O19 4.732 0.000 -0.731 -1.15 +0.24", "O20 -4.782 0.000 0.863 -1.16 -0.11"]}, "references": {"F_O(+1)": "One F lies on a 3-fold site of O, with 3 Ti at 2.06 to 2.20 Å and 2 O at 2.46 Å.", "N_O(-1)": "One N lies on a 3-fold site of O, with 3 Ti at 1.88 to 1.92 Å."}, "primitive_cell_Å": ["-3.7775 0.0000 0.0000", "0.0000 -3.7775 0.0000", "1.8888 1.8888 4.7904"], "supercell_matrix": [[2, -1, 2], [1, -2, -2], [4, 1, 1]], "nearest_image_Å": 12.8}, "run_times": ["r²SCAN relaxation in VASP, with core levels and a triplet's single point, 2 runs (162 atoms): 660 to 826 s each on 16 vCPUs (AMD EPYC, Intel Xeon).", "r²SCAN relaxation of the perfect cell in VASP, with core levels and Bader charges (162 atoms): 393 s on 16 vCPUs (AMD EPYC).", "r²SCAN relaxation in VASP, with core levels, a triplet's single point and Bader charges (162 atoms): 1,021 s on 16 vCPUs (AMD EPYC).", "r²SCAN single point in VASP, and its Bader charges in critic2, 4 runs (162 atoms): 241 to 346 s each on 16 vCPUs (AMD EPYC).", "r²SCAN single points without a core hole and with each, in VASP, from a semilocal warm-up, 5 runs (162 atoms): 442 to 1,865 s each on 16 vCPUs (AMD EPYC, Intel Xeon).", "HSE06 single point without a core hole, in VASP, from a semilocal warm-up, 4 runs (162 atoms): 1,443 to 3,002 s each on 16 vCPUs (AMD EPYC, Intel Xeon).", "HSE06 single point with a core hole, in VASP, from a semilocal warm-up, 7 runs (162 atoms): 1,610 to 4,471 s each on 16 vCPUs (AMD EPYC, Intel Xeon).", "PBEsol single points without a core hole and with each, in VASP, from a semilocal warm-up, 5 runs (162 atoms): 333 to 784 s each on 16 vCPUs (AMD EPYC).", "PBEsol single point without a core hole, in VASP, from a semilocal warm-up (162 atoms): 159 s on 16 vCPUs (AMD EPYC)."]}